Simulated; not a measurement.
{"formula": "K3SbS4", "space_group": "Cmc2_1", "property": "relaxed structure and ground state", "method": {"name": "MS2", "program": "VASP 6.6.1", "in_general": "The crystal is relaxed with density functional theory in VASP, a plane-wave PAW code, using MS2, a meta-GGA functional, with spin. DFT starts from a learned potential's guess (PET-MAD or PET-OMat) where that lies near the starting structure, and from the starting structure too where the guess goes far. A few collinear magnetic orders are tried wherever a moment survives, and the relaxation keeps the starting symmetry unless such an order lowers it. All this is at 0 K, for perfectly ordered crystals, without zero-point energy, spin–orbit coupling, a Hubbard U or long-range dispersion forces. VASP gives the energies, forces and stresses, and our own optimiser moves the atoms and the cell, with the stress corrected for the finite cutoff. In our tests, runs on one structure settled in states up to 0.17 eV per atom apart, and volumes were up to 8% too small."}, "caution": "Some of these results are doubtful; see the notes after them.", "values": {"volume_Å3_per_atom": 29.43, "density_g_per_cm3": 2.59, "formation_energy_eV_per_atom": -1.014, "band_gap_eV": 2.81, "least_direct_gap_eV": 2.81, "magnetic_order": "none"}, "structure": {"cell": {"a": 10.695, "b": 11.396, "c": 7.726}, "sites": [["K", "4a", 0, 0.1975, 0], ["K", "8b", 0.2207, 0.4644, 0.0082], ["Sb", "4a", 0, 0.2584, 0.5011], ["S", "4a", 0, 0.0743, 0.3627], ["S", "4a", 0, 0.4091, 0.2932], ["S", "8b", 0.1789, 0.2746, 0.6754]], "relaxed_in": "MS2", "starting_structure": "a measured one from the Crystallography Open Database", "before_relaxation": {"space_group": "Cmc2_1", "cell": {"a": 10.712, "b": 11.289, "c": 7.705}, "sites": [["K", "4a", 0, 0.2007, 0], ["K", "8b", 0.2232, 0.4699, 0.0078], ["Sb", "4a", 0, 0.2547, 0.4996], ["S", "4a", 0, 0.071, 0.3553], ["S", "4a", 0, 0.4091, 0.2957], ["S", "8b", 0.1778, 0.2692, 0.6748]]}}, "measured": ["Measured at an unlisted temperature: a = 10.712 Å, b = 11.289 Å and c = 7.705 Å (Bensch and Dürichen, Zeitschrift für Kristallographie - New Crystal Structures 212, 95, 1997; COD 8103946). The relaxed volume is 1.1% larger. In the measured cell, the relaxed fractional coordinates put every atom within 0.07 Å of its measured place."], "notes_on_the_results": {"notes": ["Relaxed K₃SbS₄: space group Cmc2_1, 16 atoms in the primitive cell, 29.43 Å³ per atom, 2.59 g/cm³", "Neighbours: K1 has 7 S (5 at 3.13 to 3.31 and 2 at 3.71 Å). K2 has 6 S at 3.20 to 3.39 Å. Sb has 4 S at 2.35 Å [SbS₄ tetrahedron]. S1 has 1 Sb at 2.35 Å and 4 K (1 at 3.13, 2 at 3.22 and 1 at 3.27 Å). S2 has 1 Sb at 2.35 Å and 5 K (2 at 3.23, 2 at 3.29 and 1 at 3.31 Å). S3 has 1 Sb at 2.35 Å and 5 K at 3.20 to 3.71 Å. The shortest K–K distance is 3.85 Å and K–Sb 3.92 Å.", "Formation energy: −1.014 eV per atom, from bcc K (space group Im-3m), rhombohedral Sb (space group R-3m) and orthorhombic S₈ (space group Fddd).", "Magnetism: no moments survive from a start with parallel spins.", "Band gap (MS2): 2.81 eV, direct, at Γ.", "With the PAW file Sb_sv_GW, MS2's forces can be rough on this run's grid, so the atoms' positions and the cell may be slightly off, and with them the gap and its edges' k-points."], "on_the_method": {"caveats": ["With the PAW file Sb_sv_GW, MS2's forces can be rough on this run's grid, so the atoms' positions and the cell may be slightly off, and with them the gap and its edges' k-points."]}}, "run_times": {"this_calculation": ["VASP, MS2 single point, 2 runs (16 atoms): 7.9 min (16 k-points, spin-polarised, light settings) and 8.5 min (48 k-points) on 4 vCPUs.", "The learned potential PET-OMat, finite-difference Hessian to precondition DFT's relaxation (16 atoms): 9 s on 4 vCPUs (Intel Xeon).", "VASP, MS2 relaxation (16 atoms, 16 k-points, 8 steps): 8.1 min on 16 vCPUs (AMD EPYC).", "VASP, MS2 single point with band energies (16 atoms, 3×3×3 k-mesh, bands at 53 k-points): 7.8 min on 16 vCPUs (AMD EPYC).", "Together these used 5.4 vCPU-hours."]}}